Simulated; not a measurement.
{"formula": "La2RuCuZn", "space_group": "P2_1/m", "property": "optical response and colour of a metal", "method": {"name": "r²SCAN", "program": "dft", "known_error": "In our tests on 21 metals, its reflectance near 633 nm missed the measured one by 4 percentage points in the median, but by 19 to 28 in copper, TiN and AuAl₂, and in an earlier test by 38 in VN."}, "notes": ["The spectrum is that of independent particles, without local fields or spin–orbit coupling. The free electrons' damping isn't calculated, but taken as 0.1 eV. The transitions between bands are smeared by 0.1 eV, and their lifetimes, which would smooth peaks and dips, are left out.", "A reflectance is a flat surface's at normal incidence, and the colour is that of its mirror reflection in daylight. They and ε are means over polarisations. The film is free-standing and has that mean ε, and the sunlight is AM1.5G. The sphere is far smaller than the wavelength, and a value for a range is a mean over photon energy.", "r²SCAN puts the filled d bands of Cu too high, so any transitions from them begin too low, in a true metal by some tenths of an eV. r²SCAN misplaces the f levels of La, so the transitions from or to them are unreliable.", "The lowest plasmon is taken as the first energy at which ε₁ rises through zero with an ε₂ under 2, or under 5 if that zero is sharp. The strongest peak of energy loss can lie far higher. Over 8 eV ε₁ often grazes zero, so the plasmon can be many eV wide, and another zero could have counted. Its energy hasn't been tested against measurement."], "structure": {"cell": {"a": 6.953, "b": 4.266, "c": 7.947, "beta": 105.58}, "sites": [["La", "2e", 0.1243, 0.25, 0.3348], ["La", "2e", 0.2839, 0.25, 0.9407], ["Ru", "2e", 0.8479, 0.25, 0.9006], ["Cu", "2e", 0.5403, 0.25, 0.6376], ["Zn", "2e", 0.6273, 0.25, 0.3511]], "relaxed_in": "r²SCAN", "starting_structure": "a calculated one from the Alexandria database"}, "values": {"unscreened_plasma_energy_of_free_electrons_eV": 2.84, "least_unscreened_plasma_energy_over_polarisations_eV": 2.03, "polarisation_of_plasmon_and_onset": "in the direction in which the crystal conducts best", "lowest_plasmon_eV": 12.05, "interband_onset_eV": null, "reflectance_percent": {"450 nm": 55, "550 nm": 59, "633 nm": 60, "650 nm": 59}, "permittivity_at_633_nm": {"ε1": -3.1, "ε2": 26}, "interband_ε2": {"0.5 eV": 66, "0.75 eV": 56, "1 eV": 44, "1.25 eV": 34, "1.5 eV": 28, "2 eV": 25, "3 eV": 14, "5 eV": 7.5}, "plasmonic_quality_−ε1/ε2_at_633_nm": 0.12, "colour_CIELAB": {"L*": 81, "a*": -1, "b*": 3, "C*": 3}, "sunlight_absorbed_by_an_opaque_piece_percent": 39, "daylight_through_a_10_nm_film_percent": 20, "width_of_hyperbolic_range_eV": 0.0, "absorption_of_a_small_sphere_in_water_um2_per_um3": {"400 to 700 nm": 15, "700 to 1350 nm": 4.5}, "mean_interband_ε2_from_800_to_2500_nm": 44}, "ground_state": {"method": "r²SCAN", "program": "dft", "energy_above_hull_meV_per_atom": 93, "magnetic_order": "none"}, "notes_on_the_results": {"notes": ["The free electrons' plasma energy is 2.84 eV (3.6 along b, 2.7 at 18° from c and 2.0 at 33° from a). The plasmon is given for light polarised in the direction in which the crystal conducts best. With the transitions between bands, the lowest plasmon lies at 12.05 eV, where that polarisation's ε₁ rises through zero and ε₂, with the free electrons' part, is 0.65.", "For light polarised in the direction in which the crystal conducts best, the ε₂ of the transitions between bands is already over 1 at 0.3 eV, the lowest energy that is looked at, so no onset is given. A clear window, in which it stays under 1 just above the plasmon, is looked for only where the plasmon lies under 5 eV.", "At 633 nm, by axis, ε is −6.6 + 29i along b, −3.2 + 22i at 43° from c and 0.59 + 26i at 27° from a. Depending on the polarisation, the reflectance runs from 56 to 64%, a contrast of 8 points.", "The absorption of a small sphere of it in water has no strong, clear peak between 0.5 and 5 eV, but rises to 71 μm² per μm³ by 5 eV. The sphere's plasmon needs ε₁ near −3.5 and a small ε₂.", "From 0.3 eV, the lowest energy that is looked at, to 2.02 eV, ε₁ is negative for one polarisation and positive for another. But to count as hyperbolic it has to be larger in size than ε₂ in both, and no such range is 0.05 eV wide. Within that stretch it comes nearest at 0.44 eV, where ε is −25 + 93i along b and 15 + 59i at 50° from a."]}, "run_times": {"this_property": ["r²SCAN single point with independent-particle optics (10 atoms, 280 k-points, 140-point k-mesh for the optics, 192 bands, k·p interpolation between the k-points): 63 s on 16 vCPUs (Intel Xeon)."]}}